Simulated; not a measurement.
{"formula": "Pb2YNpO6", "space_group": "P2_1/c", "property": "magnetic ground state among collinear orders", "method": {"name": "r²SCAN+U (U = 1 eV on Np)", "program": "dft", "known_error": "Our tests don't give its error for the magnetic order of a compound of Np or Pu, and it can choose the wrong order, or give one to a crystal that really has none."}, "notes": ["The moments are spins alone, and a site's is that within a sphere whose radius is about 0.4 of its atom's shortest bond.", "A label such as O2 counts that element's sites, in the structure's order.", "The values with spin–orbit coupling rest on a further run, with no atom moved and the spins started along c. All the others leave it out. A small change in an actinide's spin doesn't show that the coupling matters little.", "The moments on neptunium are the spins alone, without the orbital moment, which opposes the spin and is usually as large or larger. The real moments on neptunium, and their order, may be quite different, or they may vanish.", "With spin–orbit coupling a gap in r²SCAN+U is usually too narrow, so it needn't be nearer the real one than the gap without."], "caution": "Some of these results are doubtful; see the notes after them.", "structure": {"cell": {"a": 5.926, "b": 6.082, "c": 10.672, "beta": 124.61}, "sites": [["Pb", "4e", 0.2492, 0.0467, 0.7274], ["Y", "2a", 0, 0, 0], ["Np", "2d", 0.5, 0, 0.5], ["O", "4e", 0.1621, 0.1771, 0.4816], ["O", "4e", 0.279, 0.721, 0.4649], ["O", "4e", 0.3371, 0.035, 0.2506]], "relaxed_in": "r²SCAN+U (U = 1 eV on Np)", "starting_structure": "a calculated one from the Alexandria database"}, "values": {"magnetic_order": "antiferromagnetic", "kind_of_order_is_decided_in_this_method": true, "net_moment_μB_per_formula_unit": 0.0, "site_moments_μB": {"Np": [1.79, -1.79], "O2": [0.08, -0.08]}, "with_spin_orbit": {"sizes_of_spin_moments_μB": {"Np": 1.65}}, "without_it_on_the_same_k_points": {"sizes_of_spin_moments_μB": {"Np": 1.79}}, "list_of_orders": [{"order": "the ground state's order (spins opposed in all of the Np–Np pairs at 5.93 Å, 2/3 at 6.08 Å and none at 6.14 Å)", "energy_meV_per_magnetic_atom": -0.9}, {"order": "spins opposed in all of the Np–Np pairs at 5.93 Å, 1/3 at 6.08 Å and half at 6.14 Å", "energy_meV_per_magnetic_atom": -0.9}, {"order": "spins opposed in all of the Np–Np pairs at 5.93 Å, none at 6.08 Å and all at 6.14 Å", "energy_meV_per_magnetic_atom": -0.8}, {"order": "spins opposed in none of the Np–Np pairs at 5.93 Å, 2/3 at 6.08 Å and half at 6.14 Å", "energy_meV_per_magnetic_atom": -0.5}, {"order": "parallel spins", "energy_meV_per_magnetic_atom": 0}]}, "ground_state": {"method": "r²SCAN+U", "program": "dft", "energy_above_hull_meV_per_atom": 80}, "notes_on_the_results": {"notes": ["By their coarse meshes of k-points, the list's energies can be several meV off.", "The lowest orders that were compared lie within 1 meV per magnetic atom of each other, so in this method the crystal would order only below about 10 K, if at all, unless other pairs of spins couple more strongly.", "Spins are opposed in all of the Np–Np pairs at 5.93 Å and in 2/3 at 6.08 Å. The spins form alternating (100) layers, 4.9 Å apart.", "This is the lowest state found from nine collinear starts. The list's distances and energies, per Np, are from rougher runs with fewer k-points, on the structure relaxed from parallel spins. With the full k-points, and relaxed only where that promised a gain, this state lies 0.9 meV per Np below parallel spins. Relaxing this order promised next to no gain, so its structure is the one to which the parallel start relaxed. The list leaves out further states, from −0.1 up.", "The electrons with a U may settle in several states, and this is the lowest that a search found in this cell.", "The ground state's band edges weren't searched for again with spin–orbit coupling, so its gap with that may be too wide."]}}